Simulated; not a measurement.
{"formula": "Cs3Ag2PuBr9", "space_group": "P-3m1", "property": "magnetic ground state among collinear orders", "method": {"name": "r²SCAN+U (U = 1 eV on Pu)", "program": "dft", "known_error": "Our tests don't give its error for the magnetic order of a compound of Np or Pu, and it can choose the wrong order, or give one to a crystal that really has none."}, "notes": ["The moments are spins alone, and a site's is that within a sphere whose radius is about 0.4 of its atom's shortest bond.", "A label such as Br1 counts that element's sites, in the structure's order.", "The values with spin–orbit coupling rest on a further run, with no atom moved and the spins started along c. All the others leave it out. A small change in an actinide's spin doesn't show that the coupling matters little.", "The polarisation is averaged over about 0.1 eV.", "The moments on plutonium are the spins alone, without the orbital moment, which opposes the spin and is usually as large or larger. The real moments on plutonium, and their order, may be quite different, or they may vanish. With five 5f electrons plutonium's real moment is about 1 μB at most, and with six it is zero, so a larger spin here doesn't mean a larger real moment."], "caution": "Some of these results are doubtful; see the notes after them.", "structure": {"cell": {"a": 7.929, "c": 9.771}, "sites": [["Cs", "1a", 0, 0, 0], ["Cs", "2d", "1/3", "2/3", 0.3107], ["Ag", "2d", "1/3", "2/3", 0.851], ["Pu", "1b", 0, 0, 0.5], ["Br", "3e", 0.5, 0, 0], ["Br", "6i", 0.1688, 0.8312, 0.665]], "relaxed_in": "r²SCAN+U (U = 1 eV on Pu)", "starting_structure": "a calculated one from the Alexandria database"}, "values": {"magnetic_order": "ferromagnetic", "kind_of_order_is_decided_in_this_method": true, "net_moment_μB_per_formula_unit": 4.0, "magnetisation_T": 0.088, "site_moments_μB": {"Ag": -0.14, "Pu": 4.57, "Br1": -0.09, "Br2": -0.04}, "spin_polarisation_at_fermi_level_percent": 80, "whole_band_gap_of_the_insulating_spin_eV": 2.65, "with_spin_orbit": {"sizes_of_spin_moments_μB": {"Pu": 4.33}, "net_spin_moment_μB_per_formula_unit": 3.92}, "without_it_on_the_same_k_points": {"sizes_of_spin_moments_μB": {"Pu": 4.57}, "net_spin_moment_μB_per_formula_unit": 4.01}, "list_of_orders": [{"order": "spins opposed in none of the Pu–Pu pairs at 7.88 Å, none at 7.95 Å and all at 9.78 Å", "energy_meV_per_magnetic_atom": -10.0}, {"order": "parallel spins", "energy_meV_per_magnetic_atom": 0}, {"order": "spins opposed in all of the Pu–Pu pairs at 7.88 Å, half at 7.95 Å and none at 9.78 Å", "energy_meV_per_magnetic_atom": 1.1}, {"order": "spins opposed in none of the Pu–Pu pairs at 7.88 Å, all at 7.95 Å and none at 9.78 Å", "energy_meV_per_magnetic_atom": 5.9}]}, "ground_state": {"method": "r²SCAN+U", "program": "dft", "energy_above_hull_meV_per_atom": 13}, "notes_on_the_results": {"notes": ["By their coarse meshes of k-points, the list's energies can be several meV off.", "This is the lowest state found from ten collinear starts. The list's distances and energies, per Pu, are from rougher runs with fewer k-points, on the structure relaxed from parallel spins. With the two compared states relaxed and with the full k-points, the best other state lies 8.0 meV per Pu higher. The list leaves out further states, from +7.8 up.", "An order of the f orbitals strains the crystal by up to 0.7% and shifts atoms by up to 0.02 Å, which is averaged out in the structure that is given.", "The electrons with a U may settle in several states, and this is the lowest that a search found in this cell. The orbitals with a U have less symmetry than the starting structure, and the atoms were free to follow. A run that starts from free atoms' orbitals, with high parallel spins, ends instead in another metallic state. That lies 12 meV per atom above the lowest state that a search of the orbitals finds, with both on a starting guess that a learned potential had relaxed and DFT hadn't.", "The ground state's Fermi level lies about 0.2 eV below a gap of about 0.8 eV, with 1 hole between them for every 15 atoms. It is a half-metal, with its gap in the minority spin. The polarisation's average reaches an edge of that gap, so the polarisation isn't a half-metal's 100% in the other spin, and the crystal may only be near one.", "The crystal comes out as a metal with its U, which suits insulators: a U favours moments, and an order of charges or orbitals that would open a gap can be missed."]}}